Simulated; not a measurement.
{"formula": "Ti2Cr", "space_group": "I4/mmm", "property": "magnetic ground state among collinear orders", "method": {"name": "r²SCAN", "program": "dft", "known_error": "On metals of V to Ni other than oxides and halides in our tests, it told rightly whether a magnet has a net moment or is an antiferromagnet in 82 of 96, made strong magnets' net moments 14% too large on average, and gave moments to 13 of 22 that have no magnetic order. Its competing phases and elements may have used any of our builds. Put on one zero, their energies agreed within 0.13 meV per atom in nine of ten, but about one magnetic run in fifty ended in another state."}, "notes": ["The moments are spins alone, and a site's is that within a sphere whose radius is about 0.4 of its atom's shortest bond.", "r²SCAN puts the magnetic metals Cr, Fe and Co too low in energy beside many of their compounds, so one that has been made can seem unstable, most of all where that element is among its competing phases.", "Plain r²SCAN's moments in the antiferromagnetic metals that we tested were about right where the measured ones are large, but 1 to 2 μB too high where those are about 2 μB or less. Plain r²SCAN also gives moments, small or large, to many metals that have no magnetic order.", "r²SCAN's large moments on Cr made several metals' volumes over 5% too large in our tests."], "caution": "Some of these results are doubtful; see the notes after them.", "structure": {"cell": {"a": 3.16, "c": 9.866}, "sites": [["Ti", "4e", 0, 0, 0.3339], ["Cr", "2a", 0, 0, 0]], "relaxed_in": "r²SCAN", "starting_structure": "a calculated one from the Open Quantum Materials Database"}, "values": {"magnetic_order": "antiferromagnetic", "kind_of_order_is_decided_in_this_method": true, "net_moment_μB_per_formula_unit": 0.0, "site_moments_μB": {"Ti": [0.42, -0.42], "Cr": [3.29, -3.29]}, "list_of_orders": [{"order": "the ground state's order (spins opposed in all of the Cr–Cr pairs at 3.16 Å and half at 5.42 Å)", "energy_meV_per_magnetic_atom": -321}, {"order": "spins opposed in none of the Cr–Cr pairs at 3.16 Å and all at 5.42 Å", "energy_meV_per_magnetic_atom": -28}, {"order": "parallel spins", "energy_meV_per_magnetic_atom": 0}]}, "ground_state": {"method": "r²SCAN", "program": "dft", "energy_above_hull_meV_per_atom": 64}, "notes_on_the_results": {"notes": ["By their coarse meshes of k-points, the list's energies can be several meV off.", "Spins are opposed in all of the Cr–Cr pairs at 3.16 Å and in none at 4.47 Å. The spins form alternating (110) layers, 2.2 Å apart.", "This is the lowest state found from 21 collinear starts. The list's distances and energies, per Cr, are from rougher runs with fewer k-points, on one structure close to the final one. With the two compared states relaxed and with the full k-points, this state lies 129 meV per Cr below the state that parallel spins led to. Some spins of a parallel start turned over by themselves, so there is no relaxed parallel state to compare with.", "In its magnetic order, a distortion strains the crystal by up to 0.9%, which is averaged out in the structure that is given."]}}